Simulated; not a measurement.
{"formula": "LaNiRhGa2", "space_group": "P4/nmm", "property": "orbital make-up of the electronic states", "method": {"name": "r²SCAN, with Löwdin's projections of the states", "program": "our DFT code", "known_error": "In our tests on 61 crystals, our DFT code and VASP agreed within 0.05 eV on a centre and 1 point on a share nine times in ten, but another choice of orbitals often changes a share by 10 to 60% of itself, and typically moves a centre by 0.1 eV, or by 0.3 for an early metal's d and 0.7 for a metal's p."}, "notes": ["Our DFT code projects the states on free atoms' orbitals, made orthogonal by Löwdin's method, and our own script averages over energy, so counts and shares are approximate.", "A shell's centre is the mean energy of the middle 80% of its filled states, over all its element's atoms, and its marks are the means around their 10% and 90% points. Its count includes its share of the bonds, so a formally empty shell has one too.", "Energies are from the Fermi level, and states are counted down to −12 eV, or −17 for La 5d, Ga 4s and Ga 4p. A shell may have gaps between its marks, so its centre is a mean and needn't be a level. Weight in a distant band can pull a mark far out, and the centre too.", "Densities of states are of both spins, and are converged to about 5%, except beside narrow peaks and in dips. Those at the Fermi level are averaged over about 0.1 eV, so beside a steep edge they take in its tail.", "The rest of the states lies in shells that aren't named, such as most elements' outer s, or in no orbital, as between the atoms. Most metals' empty p shells aren't projected on, so their neighbours' counts and shares take in part of that weight.", "The d shell of La is wide enough to take in part of the neighbours' states, so its weight in the filled states and at the Fermi level can be too high.", "The f shell of La is empty in the free atom, so its count is mixed in from other states, and its weight in the filled states and at the Fermi level depends much on the projection."], "structure": {"origin_choice": 2, "cell": {"a": 4.283, "c": 9.916}, "sites": [["La", "2c", 0.25, 0.25, 0.2381], ["Ni", "2a", 0.75, 0.25, 0], ["Rh", "2c", 0.25, 0.25, 0.6344], ["Ga", "2b", 0.75, 0.25, 0.5], ["Ga", "2c", 0.25, 0.25, 0.8909]], "relaxed_in": "r²SCAN", "starting_structure": "a calculated one from the Open Quantum Materials Database"}, "values": {"filled_shells": {"La 5d": {"electrons_per_atom": 2.0, "centre_eV": -2.73, "lower_mark_eV": -6.9, "upper_mark_eV": -0.4}, "La 4f": {"electrons_per_atom": 0.2, "centre_eV": -1.8, "lower_mark_eV": -4.3, "upper_mark_eV": -0.2}, "Ni 3d": {"electrons_per_atom": 8.9, "centre_eV": -1.88, "lower_mark_eV": -3.0, "upper_mark_eV": -1.0}, "Rh 4d": {"electrons_per_atom": 8.4, "centre_eV": -2.46, "lower_mark_eV": -4.1, "upper_mark_eV": -1.3}, "Ga 4s": {"electrons_per_atom": 1.2, "centre_eV": -6.8, "lower_mark_eV": -8.4, "upper_mark_eV": -2.9}, "Ga 4p": {"electrons_per_atom": 2.1, "centre_eV": -2.86, "lower_mark_eV": -5.8, "upper_mark_eV": -0.5}}, "states_at_the_fermi_level_per_eV_per_atom": 0.64, "mean_states_per_eV_per_atom_in_ranges_from_the_fermi_level": {"−1.5 to 0 eV": 0.66, "−0.3 to 0 eV": 0.64, "0 to 0.3 eV": 0.74, "0 to 1.5 eV": 0.59}, "shares_at_the_fermi_level_percent": {"Ga 4p": 30, "La 5d": 21, "Ni 3d": 19, "Rh 4d": 16, "Ga 4s": 4, "La 4f": 3, "the rest": 6}, "states_at_the_fermi_level_per_eV_per_atom_of_its_element": {"La 5d": 0.69, "La 4f": 0.087, "Ni 3d": 0.62, "Rh 4d": 0.53, "Ga 4s": 0.06, "Ga 4p": 0.49}}, "ground_state": {"method": "r²SCAN", "program": "our DFT code", "energy_above_hull_meV_per_atom": 42, "magnetic_order": "none"}, "notes_on_the_results": {"notes": ["Within 1.5 eV of the Fermi level the density of states, per eV and atom and averaged over about 0.1 eV, is highest (1.66) at the lower end of that range. Within 1.5 eV of the Fermi level it is lowest (0.32) at −0.85 eV.", "The remaining notes are on the crystal's structure and ground state.", "The crystal lies 42 meV per atom above another structure of this formula, one from OQMD in space group P4/nmm too but with its atoms arranged differently."]}, "run_times": {"this_property": ["Our DFT code, r²SCAN single point with density of states (10 atoms, 256 k-points, 1,575-point k-mesh for the density of states): 23 s on 16 vCPUs (Intel Xeon)."]}}